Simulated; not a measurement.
{"formula": "Ag4RhF7", "space_group": "F-43m", "property": "surface energy and band edges", "of": {"face": "(3 3 1)", "terminations": ["F, with Rh at 0.46 Å beneath it as cut", "AgF, with Ag2F2 at 0.27 Å beneath it as cut"]}, "method": {"name": "r²SCAN on a slab", "program": "dft"}, "notes": ["The cut parts a slightly buckled plane of atoms, and a face that ends in the whole plane can have very different values.", "The cut breaks 9.0 Ag–F (2.30 to 2.32 Å) and 2.0 Rh–F (1.99 Å) bonds per nm², for the two new faces together.", "The slab's two sides differ, so its energy and stress are their means, and any pair of numbers is in the order of the terminations.", "The slab is bare and stoichiometric. A learned potential (PET-OMat) chose its cut.", "The remaining notes are on the crystal's structure and ground state.", "r²SCAN puts Cu's and Ag's filled d levels too high, so such a compound's gap is typically 1 to 2 eV too narrow, and can close."], "caution": "Some of these results are doubtful; see the notes after them.", "structure": {"cell": {"a": 9.595}, "sites": [["Ag", "16e", 0.3894, 0.3894, 0.3894], ["Rh", "4a", 0, 0, 0], ["F", "4c", 0.25, 0.25, 0.25], ["F", "24f", 0.2072, 0, 0]], "relaxed_in": "r²SCAN", "starting_structure": "a calculated one, made by putting other elements into a structure from the Materials Project or the Crystallography Open Database and relaxing it with the learned potential PET-OMat", "slab": {"atoms": 96, "thickness_A": 17.6, "surface_cell": {"a": 6.78, "b": 15.17, "gamma": 77.1}}}, "values": {"mean_surface_energy_J_per_m2": null, "ionisation_energy_eV": null, "electron_affinity_eV": null}, "ground_state": {"method": "r²SCAN", "program": "dft", "energy_above_hull_meV_per_atom": 108, "magnetic_order": "none"}, "notes_on_the_results": {"notes": ["As cut, the slab has an electric field inside, from a polar cut or from charge that passes between its sides, and it wasn't relaxed. Another termination of this face needn't have one. Such a field tilts a slab's levels, and makes its energy depend on its thickness. So its figures are unreliable, and none is given as a value."], "on_the_method": {"known_error": "None applies, since it gives no value."}}, "run_times": {"this_property": ["The learned potential PET-OMat, first guess at the structure, which DFT may not use (12 atoms): 13 s on 4 vCPUs (Intel Xeon).", "The learned potential PET-OMat, screening and relaxations of candidate slabs, 4 runs (at most 128 atoms): from 3.3 min (1 face) to 10 min (8 faces) on 16 vCPUs, summing to 24 min.", "r²SCAN relaxation in a fixed cell, 10 runs (cell with vacuum): from 45 s (36 atoms, 12 k-points, 7 steps) to 33 min (192 atoms, 8 k-points, 25 steps) on 16 vCPUs (AMD EPYC), summing to 70 min.", "r²SCAN single point, 22 runs: from 7 s (12 atoms, 160 k-points) to 12 min (192 atoms, 18 k-points, cell with vacuum) on 16 vCPUs, summing to 61 min.", "r²SCAN single point, 5 runs: from 31 s (12 atoms, 150 k-points) to 4.8 min (12 atoms, 960 k-points) on 4 vCPUs (Intel Xeon), summing to 10 min.", "r²SCAN single point with band energies, 2 runs (bands at 14 k-points, cell with vacuum): 97 s (60 atoms, 15 k-points) and 3.2 min (72 atoms, 40 k-points) on 16 vCPUs.", "r²SCAN single point with band energies (192 atoms, 18 k-points, bands at 9 k-points, cell with vacuum): 10 min on 32 vCPUs (AMD EPYC).", "r²SCAN single point with band energies, 2 runs (12 atoms, bands at 1 k-point): 12 s (4×4×4 k-mesh) and 13 s (5×5×5 k-mesh) on 4 vCPUs (Intel Xeon).", "HSE06 single point (12 atoms, 4×4×4 k-mesh): 20 s on 16 vCPUs (AMD EPYC).", "Together these used 49 vCPU-hours.", "These runs were for 7 cuts of its faces together."]}}